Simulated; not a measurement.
{"formula": "Mn11Pd21", "space_group": "P4/mmm", "property": "relaxed structure and formation energy", "method": {"name": "r²SCAN", "program": "dft", "known_error": "On magnetic metals in our tests, it missed measured formation enthalpies by 0.08 eV per atom and volumes by 2% on average. Its competing phases and elements may have used one too. Put on one zero, their energies agreed within 0.13 meV per atom in nine of ten, but about one magnetic run in fifty ended in another state."}, "notes": ["A learned potential took the relaxation's first steps, and DFT finished it. No distortion of lower symmetry was looked for, except any that an order of spins or orbitals brings, so the crystal may be unstable against one.", "The hull is built from a list of measured and predicted phases of these elements, in the same method. Most of those were relaxed by a learned potential and then loosely by DFT, which in a few left the potential's cell as it was.", "In our tests the cohesive energies of 22 transition metals missed by 0.4 eV per atom on average, and a compound carries its elements' errors in proportion.", "The states at the Fermi level are averaged over about 0.1 eV.", "A label such as Mn1 counts that element's sites, in the structure's order.", "Our list of phases has no other structure of this formula, so none was compared.", "r²SCAN can give a metal moments that are too large, or that the real one lacks, and can choose the wrong order.", "r²SCAN's large moments on Mn made several metals' volumes over 5% too large in our tests."], "structure": {"cell": {"a": 7.974, "c": 7.47}, "sites": [["Mn", "1a", 0, 0, 0], ["Mn", "2e", 0, 0.5, 0.5], ["Mn", "4j", 0.2572, 0.2572, 0], ["Mn", "4k", 0.2473, 0.2473, 0.5], ["Pd", "1b", 0, 0, 0.5], ["Pd", "1c", 0.5, 0.5, 0], ["Pd", "1d", 0.5, 0.5, 0.5], ["Pd", "2f", 0, 0.5, 0], ["Pd", "8s", 0.249, 0, 0.247], ["Pd", "8t", 0.2469, 0.5, 0.258]], "relaxed_in": "r²SCAN", "before_relaxation": {"source": "a calculated one from the Materials Project", "space_group": "P4/mmm", "cell": {"a": 8.028, "c": 7.432}, "sites": [["Mn", "1a", 0, 0, 0], ["Mn", "2e", 0, 0.5, 0.5], ["Mn", "4j", 0.2603, 0.2603, 0], ["Mn", "4k", 0.2466, 0.2466, 0.5], ["Pd", "1b", 0, 0, 0.5], ["Pd", "1c", 0.5, 0.5, 0], ["Pd", "1d", 0.5, 0.5, 0.5], ["Pd", "2f", 0, 0.5, 0], ["Pd", "8s", 0.2493, 0, 0.2456], ["Pd", "8t", 0.2471, 0.5, 0.2594]]}}, "values": {"formation_energy_eV_per_atom": -0.439, "energy_above_hull_meV_per_atom": 22, "cohesive_energy_eV_per_atom": 4.24, "band_gap_eV": 0.0, "states_at_fermi_level_per_eV_per_atom": 0.45, "unenhanced_sommerfeld_coefficient_mJ_per_K2_per_mol_of_atoms": 1.06, "density_g_per_cm3": 9.92, "volume_Å3_per_atom": 14.84, "magnetic_order": "ferrimagnetic", "kind_of_order_is_decided_in_this_method": true, "net_moment_μB_per_formula_unit": 21.1, "dimensions_of_bonding": 3, "is_polar": false, "nearest_neighbours_Å": {"Mn–Pd": 2.67, "Pd–Pd": 2.71}, "neighbours": {"Mn1 and Mn2": "8 Pd at 2.67 to 2.75 Å and 4 Mn at 2.82 to 2.90 Å [cuboctahedron]", "Mn3": "11 Pd at 2.73 to 2.82 Å and 1 Mn at 2.90 Å [cuboctahedron]", "Mn4": "10 Pd at 2.71 to 2.85 Å and 2 Mn at 2.82 Å [cuboctahedron]", "Pd1 and Pd4": "8 Pd at 2.72 to 2.76 Å and 4 Mn at 2.79 to 2.82 Å [cuboctahedron]", "Pd2": "4 Mn at 2.74 Å and 8 Pd at 2.79 Å [cuboctahedron]", "Pd3": "8 Pd at 2.71 Å and 4 Mn at 2.85 Å [cuboctahedron]", "Pd5": "6 Mn at 2.71 to 2.76 Å and 6 Pd (1 at 2.72, 1 at 2.74 and 4 at 2.81 Å) [cuboctahedron]", "Pd6": "5 Mn (1 at 2.67, 2 at 2.71 and 2 at 2.73 Å) and 7 Pd at 2.71 to 2.85 Å [cuboctahedron]"}, "lowest_mixture_of_other_formulas": [{"formula": "MnPd2", "space_group": "Pnma", "share_of_atoms": 0.9, "formation_energy_eV_per_atom": -0.454, "structure_is_from": "the Materials Project"}, {"formula": "Mn7Pd9", "space_group": "I4/mmm", "share_of_atoms": 0.1, "formation_energy_eV_per_atom": -0.521, "structure_is_from": "the Materials Project"}], "energy_above_that_mixture_meV_per_atom": 22}, "notes_on_the_results": {"notes": ["The formation energy is relative to antiferromagnetic δ-Mn (lower in r²SCAN than its usual form) and fcc Pd (ferromagnetic in r²SCAN, unlike the real metal; the moments lower it by about 10 meV per atom).", "The relaxed crystal is itself among the listed phases, one from the Materials Project, and the Materials Project or the COD lists a sample in its space group."]}, "run_times": {"relaxation_and_ground_state": ["The learned potential PET-OMat, first guess at the structure, which DFT may not use (32 atoms): 7 s on 4 vCPUs (Intel Xeon).", "r²SCAN single point, 31 runs (spin-polarised): from 38 s to 6.3 min (both of those: 32 atoms, 96 k-points, light settings) on 4 vCPUs, summing to 84 min.", "r²SCAN single point, 39 runs (spin-polarised, light settings): from 23 s (32 atoms, 96 k-points) to 5.3 min (64 atoms, 75 k-points) on 16 vCPUs, summing to 49 min.", "r²SCAN single point, 6 runs (32 atoms, spin-polarised): from 4 s to 5 s (both of those: 96 k-points, light settings) on one H100 GPU, summing to 26 s.", "r²SCAN relaxation, 2 runs (32 atoms, 5×5×5 k-mesh, spin-polarised, 5 steps): 43 to 62 s each on 16 vCPUs.", "r²SCAN single point with band energies (32 atoms, 200 k-points, bands at 58 k-points, spin-polarised): 2.3 min on 16 vCPUs (AMD EPYC).", "Together these used 20 vCPU-hours and 26 s of an H100."]}}